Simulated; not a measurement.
{"formula": "Ba2SrMoO6", "space_group": "C2/m", "property": "elastic stiffness", "method": {"name": "r²SCAN, from the stresses under strains of about 1% with the atoms relaxed, at 0 K", "program": "dft", "known_error": "In our tests of r²SCAN on semiconductors and insulators without moments, the bulk modulus was typically 6% from the measured one (167 crystals), and the shear modulus 4%, mostly too high (57)."}, "notes": ["The constants are the independent ones, in Voigt's notation, with x along a and y in the plane of a and b.", "The first three moduli are a polycrystal's, as Hill's means of Reuss's and Voigt's bounds, and they give the sound speeds and the Debye temperature. The hydrostatic bulk modulus is a single crystal's, in the limit of zero pressure. The minimum conductivity is Cahill's estimate of what vibrations alone would carry in the same solid fully disordered, at high temperature, and isn't the crystal's.", "An elastically stable crystal can still have unstable vibrations.", "The remaining notes are on the crystal's structure and ground state.", "The gap in r²SCAN is typically 20 to 30% too narrow, by our tests."], "values": {"bulk_modulus_GPa": 112, "shear_modulus_GPa": 35.4, "young_modulus_GPa": 96.2, "poisson_ratio": 0.36, "elastically_stable": true, "elastic_constants_GPa": {"C11": 192, "C12": 62.0, "C13": 84.9, "C22": 175, "C23": 93.3, "C33": 168, "C44": 24.0, "C55": 58.3, "C66": 20.9, "C15": 11.3, "C25": -15.4, "C35": -15.2, "C46": -7.2}, "density_g_per_cm3": 5.84, "hydrostatic_bulk_modulus_GPa": 112, "bulk_modulus_bounds_GPa": [112, 113], "shear_modulus_bounds_GPa": [30.6, 40.2], "universal_anisotropy_index": 1.6, "bulk_over_shear_modulus": 3.17, "young_moduli_along_x_y_z_GPa": [140, 120, 99.5], "linear_compressibilities_along_x_y_z_per_TPa": [2.85, 3.33, 2.76], "longitudinal_sound_speed_km_per_s": 5.23, "transverse_sound_speed_km_per_s": 2.46, "mean_sound_speed_km_per_s": 2.77, "debye_temperature_K": 329, "minimum_lattice_thermal_conductivity_W_per_m_K": 0.9}, "structure": {"cell": {"a": 10.422, "b": 6.023, "c": 6.133, "beta": 124.99}, "sites": [["Ba", "4i", 0.2476, 0, 0.7404], ["Sr", "2a", 0, 0, 0], ["Mo", "2d", 0, 0.5, 0.5], ["O", "4i", 0.2818, 0, 0.209], ["O", "8j", 0.0407, 0.2747, 0.3238]], "relaxed_in": "r²SCAN", "starting_structure": "a calculated one from the Alexandria database"}, "ground_state": {"method": "r²SCAN", "program": "dft", "energy_above_hull_meV_per_atom": 0, "magnetic_order": "none"}, "run_times": {"this_property": ["r²SCAN relaxation in a fixed cell for the elastic constants, 9 runs (10 atoms, 5×5×5 k-mesh): from 7 s to 22 s (both of those: 4 steps) on 16 vCPUs (AMD EPYC), summing to 1.8 min."]}}